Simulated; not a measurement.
{"formula": "Cs3NaCu2Cl6", "space_group": "P-3m1", "property": "orbital make-up of the electronic states", "method": {"name": "r²SCAN+rVV10, with Löwdin's projections of the states", "program": "our DFT code", "known_error": "In our tests on 61 crystals, our DFT code and VASP agreed within 0.05 eV on a centre and 1 point on a share nine times in ten, but another choice of orbitals often changes a share by 10 to 60% of itself, and typically moves a centre by 0.1 eV, or by 0.3 for an early metal's d and 0.7 for a metal's p."}, "notes": ["Our DFT code projects the states on free atoms' orbitals, made orthogonal by Löwdin's method, and our own script averages over energy, so counts and shares are approximate.", "A shell's centre is the mean energy of the middle 80% of its filled states, over all its element's atoms, and its marks are the means around their 10% and 90% points. Its count includes its share of the bonds, so a formally empty shell has one too.", "Energies are from the valence-band top, and states are counted down to −12 eV, or −17 for Cs 5p and Cl 3p. A shell may have gaps between its marks, so its centre is a mean and needn't be a level. Weight in a distant band can pull a mark far out, and the centre too.", "The shares of the highest filled and the lowest empty state are means over any states that are degenerate with them. Those within 0.3 eV can differ, since a flatter band nearby can outweigh that state.", "The empty d shell of Cs isn't projected on, so the other atoms' shares take in part of that weight.", "These states are calculated without spin–orbit coupling, which would split Cs 5p.", "The remaining notes are on the crystal's structure and ground state.", "r²SCAN binds monovalent Cu in halides too weakly against divalent Cu and the metal, by 0.3 to 0.5 eV for each Cu atom in our tests against measurement. So it makes the real CuCl, CuBr and CuI unstable, and halides with less Cu too stable.", "r²SCAN+rVV10 puts Cu's and Ag's filled d levels too high, so such a compound's gap is typically 1 to 2 eV too narrow, and can close."], "caution": "Some of these results are doubtful; see the notes after them.", "values": {"filled_shells": {"Cs 5p": {"electrons_per_atom": 6.0, "centre_eV": -8.6, "lower_mark_eV": -8.8, "upper_mark_eV": -8.4}, "Cu 3d": {"electrons_per_atom": 9.8, "centre_eV": -0.85, "lower_mark_eV": -3.2, "upper_mark_eV": -0.1}, "Cl 3p": {"electrons_per_atom": 5.7, "centre_eV": -3.54, "lower_mark_eV": -4.7, "upper_mark_eV": -2.0}}, "shares_within_0.3_eV_of_the_valence_band_top_percent": {"Cu 3d": 75, "Cl 3p": 22, "the rest": 3}, "shares_within_0.3_eV_of_the_conduction_band_bottom_percent": {"Cl 3p": 4, "Cu 3d": 3, "the rest": 93}, "shares_of_the_highest_filled_state_percent": {"Cu 3d": 71, "Cl 3p": 26, "the rest": 3}, "shares_of_the_lowest_empty_state_percent": {"Cu 3d": 3, "Cl 3p": 2, "the rest": 95}}, "structure": {"cell": {"a": 7.473, "c": 8.772}, "sites": [["Cs", "1a", 0, 0, 0], ["Cs", "2d", "1/3", "2/3", 0.336], ["Na", "1b", 0, 0, 0.5], ["Cu", "2d", "1/3", "2/3", 0.7151], ["Cl", "6i", 0.1638, 0.8362, 0.6993]], "relaxed_in": "r²SCAN+rVV10", "starting_structure": "a calculated one from the Alexandria database"}, "ground_state": {"method": "r²SCAN+rVV10", "program": "our DFT code", "energy_above_hull_meV_per_atom": 96, "magnetic_order": "none"}, "repeats": [{"of": "the analysis of the shells", "report": ["Our own script projected VASP's r²SCAN+rVV10 states of our DFT code's structure on free atoms' orbitals, made orthogonal by Löwdin's method, so counts and shares are approximate.", "Filled states per atom, of the shells that this analysis covers, with their centre, and in brackets their mean energies around the 10% and the 90% mark: Cs 5p, 6.0 electrons at −8.61 eV (−8.85 to −8.38); Cu 3d, 9.8 electrons at −0.85 eV (−3.17 to −0.06); Cl 3p, 5.7 electrons at −3.55 eV (−4.70 to −1.98).", "Energies are from the valence-band top, and states are counted down to −12 eV, or −17 for Cs 5p and Cl 3p. A shell may have gaps between its marks, and a little weight in a distant band can pull either one far out.", "The highest energy at which Cs 5p holds most of the states is −8.30 eV, and the next band begins 2.80 eV above that."]}, {"of": "the analysis of the band edges", "report": ["Our own script projected VASP's r²SCAN+rVV10 states of our DFT code's structure on free atoms' orbitals, made orthogonal by Löwdin's method, so counts and shares are approximate.", "States within 0.3 eV of the valence-band top: 75% Cu 3d, 22% Cl 3p and 3% in other orbitals. The highest filled state itself is 71% Cu 3d and 26% Cl 3p.", "States within 0.3 eV of the conduction-band bottom: 4% Cl 3p, 3% Cu 3d and 93% in other orbitals. The lowest empty state itself is 3% Cu 3d, 2% Cl 3p and 94% in other orbitals.", "The analysis covers only Cu 3d and Cl 3p, so any other shell, such as the s of Cs, Na and Cu, counts among the other orbitals, however large its part."]}], "notes_on_the_results": {"notes": ["The highest energy at which Cs 5p holds most of the states is −8.33 eV, and the next band begins 2.80 eV above that.", "The rest of the states lies in shells that aren't named, such as most elements' outer s, or in no orbital, as between the atoms. At the conduction-band bottom it is so large that the named shells are a poor description. Most metals' empty p shells aren't projected on, so their neighbours' counts and shares take in part of that weight."]}, "run_times": {"this_property": ["Our DFT code, r²SCAN+rVV10 single point with density of states (12 atoms, 48 k-points, 567-point k-mesh for the density of states): 39 s on 16 vCPUs (Intel Xeon)."]}}